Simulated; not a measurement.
{"formula": "Sc3Zr3FeTe2", "space_group": "P-62m", "property": "electron–phonon coupling and superconductivity", "method": {"name": "An attempt at harmonic phonons and their coupling to the electrons by linear response in r²SCAN, without spin–orbit coupling", "program": "dft", "known_error": "In our tests, several metals that have been made had an imaginary phonon in PBEsol, and of the 48 that didn't, three had one in r²SCAN."}, "notes": ["The run wasn't on the structure given, but on the one to which it relaxes again in r²SCAN without moments.", "The remaining notes are on the crystal's structure and ground state.", "A non-collinear magnetic order, of which none was calculated, may be lower.", "r²SCAN can give a metal moments that are too large, or that the real one lacks, and can choose the wrong order."], "caution": "The crystal's structure or ground state is in some doubt; see the notes after the results.", "structure": {"cell": {"a": 7.791, "c": 3.731}, "sites": [["Sc", "3f", 0.396, 0, 0], ["Zr", "3g", 0.7629, 0, 0.5], ["Fe", "1a", 0, 0, 0], ["Te", "2d", "1/3", "2/3", 0.5]], "relaxed_in": "r²SCAN", "starting_structure": "a calculated one from the Open Quantum Materials Database"}, "values": {"electron_phonon_coupling_lambda": null, "superconducting_temperature_K": null}, "ground_state": {"method": "r²SCAN", "program": "dft", "energy_above_hull_meV_per_atom": 35, "magnetic_order": "antiferromagnetic"}, "notes_on_the_results": {"notes": ["No value is given. The ground state has moments, which a run in PBEsol didn't keep, and this calculation is of the crystal without them.", "In r²SCAN it has an imaginary harmonic phonon, of 9.5i meV at q = (0.5, 0, 0.5) in the reciprocal axes of the cell that is given. The crystal may distort, or be held by its atoms' own motion, or the functional may be wrong. In that phonon, Fe has 71% of the atoms' mean square displacement and Zr 25%. That displacement is 72% along c and 28% in the plane of a and b. Of the mean square motion between Fe and its nearest neighbours (Zr), 19% is along the bonds and the rest across them.", "The remaining notes are on the crystal's structure and ground state.", "In its magnetic order, a distortion shifts atoms by up to 0.04 Å, which is averaged out in the structure that is given."]}, "run_times": {"this_property": ["r²SCAN single point, 2 runs (9 atoms): 12 s (54 k-points) and 32 s (686 k-points) on 4 vCPUs (Intel Xeon).", "r²SCAN relaxation (9 atoms, 250 k-points, 5 steps): 40 s on 4 vCPUs (Intel Xeon).", "r²SCAN DFPT electron–phonon coupling with its ground state, Boltzmann resistivity and Eliashberg equations, stopped early after an imaginary phonon (9 atoms, 128 k-points, 16-point q-mesh): 4.4 min on 60 vCPUs (AMD EPYC).", "Together these used 4.5 vCPU-hours."]}}